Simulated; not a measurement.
{"formula": "Cu2MoSe4", "space_group": "I-42m", "property": "band gap", "method": {"name": "HSE06, without phonons or spin–orbit coupling, but for the values that name the coupling", "program": "dft", "known_error": "In our tests on nine compounds of Cu with an early transition metal, HSE06 was usually too wide, by 0.3 eV on average, and in two such oxides of Ag it was within 0.25."}, "notes": ["Coordinates of k are in the reciprocal axes of the conventional cell."], "structure": {"cell": {"a": 5.502, "c": 10.731}, "sites": [["Cu", "4c", 0, 0.5, 0], ["Mo", "2a", 0, 0, 0], ["Se", "8i", 0.2442, 0.2442, 0.1309]], "relaxed_in": "r²SCAN+rVV10", "starting_structure": "a calculated one, made by putting other elements into a structure from the Materials Project or the Crystallography Open Database and relaxing it with the learned potential PET-OMat"}, "values": {"band_gap_eV": 1.53, "gap_type": "indirect", "valence_top_at": "zone-boundary point k = (0.5, 0.5, 0)", "conduction_bottom_at": "zone-boundary point k = (0, 0, 1)", "least_direct_gap_eV": 1.79, "least_direct_gap_at": "zone-boundary point k = (0.5, 0.5, 0)", "band_gap_with_spin_orbit_eV": 1.52}, "ground_state": {"method": "r²SCAN+rVV10", "program": "dft", "energy_above_hull_meV_per_atom": 37, "band_gap_eV": 1.0, "magnetic_order": "none"}, "notes_on_the_results": {"notes": ["The gap with spin–orbit coupling is HSE06's, less the 0.01 eV that the coupling takes from the gap in r²SCAN on this structure."]}, "run_times": {"this_property": ["HSE06 single point with band energies (7 atoms, 5×5×5 k-mesh, bands at 6 k-points): 55 s on 16 vCPUs (Intel Xeon).", "r²SCAN single point, 2 runs (7 atoms): 8 s (75 k-points) and 15 s (245 k-points) on 4 vCPUs (AMD EPYC).", "r²SCAN single point with band energies, 2 runs (7 atoms, 75 k-points): 12 s (bands at 31 k-points) and 20 s (bands at 63 k-points) on 4 vCPUs (AMD EPYC).", "r²SCAN+SOC single point with band energies (7 atoms, 75 k-points, with a search for the band edges over many further k-points): 25 s on 16 vCPUs (AMD EPYC).", "Together these used 25 vCPU-minutes.", "Of these, the runs added for a study of the band edges with spin–orbit coupling (methods run: r²SCAN, r²SCAN+SOC) used 10 vCPU-minutes.", "A calculation may also rest on runs that weren't added for it."]}}